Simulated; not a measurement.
{"formula": "YCuGe", "space_group": "P6_3/mmc", "property": "Bader charges", "method": {"name": "r²SCAN, with Bader's analysis of the density", "program": "our DFT code", "known_error": "In our tests on over 100 crystals, our DFT code's and VASP's mean charges of an element differed by 0.01 e in the median, and by about 0.3 e at most, in perchlorates, where our DFT code's match a calculation with all the electrons."}, "notes": ["A Bader charge is not an oxidation state: in a salt it's usually smaller, and in an alloy it also counts how the atoms share the space.", "Our own script averages the atoms' charges, and gives any maximum of the density on a bond between two like atoms of a non-metal or metalloid to those atoms.", "Electrons between the atoms, as in an electride, count as an atom's unless the density has a maximum there."], "caution": "The crystal's structure or ground state is in some doubt; see the notes after the results.", "values": {"mean_charges_e": {"Y": 1.74, "Cu": -0.5, "Ge": -1.24}, "mean_basin_volumes_Å3": {"Y": 15.6, "Cu": 17.1, "Ge": 24.7}}, "structure": {"cell": {"a": 4.181, "c": 7.581}, "sites": [["Y", "2a", 0, 0, 0], ["Cu", "2c", "1/3", "2/3", 0.25], ["Ge", "2d", "1/3", "2/3", 0.75]], "relaxed_in": "r²SCAN", "starting_structure": "a calculated one from the Open Quantum Materials Database"}, "ground_state": {"method": "r²SCAN", "program": "our DFT code", "energy_above_hull_meV_per_atom": 0, "magnetic_order": "none"}, "notes_on_the_results": {"notes": ["The remaining notes are on the crystal's structure and ground state.", "Learned potentials relaxed some other structures of this formula and put them higher, and DFT didn't calculate them, so one may still be lower."]}, "run_times": {"this_property": ["Our DFT code, r²SCAN single point with Bader charges (6 atoms, 1,008 k-points): 14 s on 4 vCPUs (AMD EPYC)."]}}